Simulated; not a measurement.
{"formula": "MoTeS", "space_group": "P6_3mc", "property": "relaxed structure and formation energy", "method": {"name": "r²SCAN+rVV10", "program": "dft", "known_error": "On layered crystals in our tests, it missed measured formation enthalpies by 0.08 eV per atom and volumes by 1.9% on average. Its competing phases and elements may have used any of our builds. Put on one zero, their energies agreed within 0.13 meV per atom in nine of ten, but about one magnetic run in fifty ended in another state."}, "notes": ["A learned potential took the relaxation's first steps, and DFT finished it. No distortion of lower symmetry was looked for, except any that an order of spins or orbitals brings, so the crystal may be unstable against one.", "The values with spin–orbit coupling rest on a further run, with no atom moved. All the others leave it out.", "The hull is built from a list of measured and predicted phases of these elements, in the same method. Most of those were relaxed by a learned potential and then loosely by DFT, which in a few left the potential's cell as it was.", "In our tests the cohesive energies of 22 transition metals missed by 0.4 eV per atom on average, and a compound carries its elements' errors in proportion.", "The formation energy is relative to bcc Mo, trigonal Te and orthorhombic S₈.", "Without spin–orbit coupling, a narrow gap in r²SCAN+rVV10 of a compound of Sb, Te, Hg or Tl can be too wide as well as too narrow."], "caution": "Some of these results are doubtful; see the notes after them.", "values": {"formation_energy_eV_per_atom": -0.594, "energy_above_hull_meV_per_atom": 55, "cohesive_energy_eV_per_atom": 4.45, "band_gap_eV": 0.6, "gap_is_direct": false, "least_direct_gap_eV": 1.46, "density_g_per_cm3": 6.63, "volume_Å3_per_atom": 21.35, "magnetic_order": "none", "formation_energy_with_spin_orbit_eV_per_atom": -0.588, "band_gap_with_spin_orbit_eV": 0.58, "least_direct_gap_with_spin_orbit_eV": 1.38, "dimensions_of_bonding": 2, "is_polar": true, "nearest_neighbours_Å": {"Mo–S": 2.43, "Mo–Te": 2.71}, "neighbours": {"Mo": "3 S at 2.43 Å, 3 Te at 2.71 Å and 6 Mo at 3.35 Å [MoS₃Te₃ trigonal prism]", "Te": "3 Mo at 2.71 Å", "S": "3 Mo at 2.43 Å"}, "lowest_mixture_of_other_formulas": [{"formula": "MoS2", "space_group": "P6_3/mmc", "share_of_atoms": 0.5, "formation_energy_eV_per_atom": -0.991, "structure_is_from": "the Materials Project"}, {"formula": "MoTe2", "space_group": "P6_3/mmc", "share_of_atoms": 0.5, "formation_energy_eV_per_atom": -0.306, "structure_is_from": "the Materials Project"}], "energy_above_that_mixture_meV_per_atom": 55}, "structure": {"cell": {"a": 3.352, "c": 13.166}, "sites": [["Mo", "2b", "1/3", "2/3", 0], ["Te", "2b", "1/3", "2/3", 0.3559], ["S", "2b", "1/3", "2/3", 0.6113]], "relaxed_in": "r²SCAN+rVV10", "before_relaxation": {"source": "a calculated one from the Open Quantum Materials Database", "space_group": "P6_3mc", "cell": {"a": 3.363, "c": 13.376}, "sites": [["Mo", "2b", "1/3", "2/3", 0], ["Te", "2b", "1/3", "2/3", 0.3568], ["S", "2b", "1/3", "2/3", 0.6104]]}}, "notes_on_the_results": {"notes": ["With a gap as narrow as this crystal's, r²SCAN+rVV10 can put the wrong valley lowest, as it does in Ge.", "Through its 3 Te and 3 S, Mo shares edges with 6 Mo.", "The strongest bonds, judged by their lengths, form layers, and the shortest contact between those is Te–S at 3.76 Å.", "Another structure of this formula, one from the Materials Project in space group P3m1, lies 48 meV per atom above the crystal.", "No moments survive from a start with parallel spins.", "The band gap is indirect, from Γ to a point near k = (0.19, 0.19, 0). The least direct gap lies at K. Here k is in the reciprocal axes of the conventional cell."]}, "run_times": {"relaxation_and_ground_state": ["The learned potential PET-MAD, first guess at the structure, which DFT may not use (6 atoms): 21 s on 4 vCPUs (AMD EPYC).", "r²SCAN+rVV10 single point, 3 runs (6 atoms): from 7 s (128 k-points) to 14 s (576 k-points) on 4 vCPUs (AMD EPYC), summing to 29 s.", "r²SCAN+rVV10 relaxation, 2 runs (6 atoms): 12 s (243 k-points, 6 steps) and 16 s (363 k-points, 2 steps) on 4 vCPUs (AMD EPYC).", "r²SCAN+rVV10 single point with band energies, 3 runs (6 atoms, 243 k-points): from 7 s (bands at 8 k-points) to 14 s (bands at 97 k-points) on 4 vCPUs (AMD EPYC), summing to 31 s.", "r²SCAN+rVV10+SOC single point with band energies (6 atoms, 128 k-points, bands at 11 k-points): 17 s on 4 vCPUs (AMD EPYC).", "Together these used 8.4 vCPU-minutes."]}}